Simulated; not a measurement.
{"formula": "Sr4ZnAl", "space_group": "P4/mmm", "property": "plasma frequency and Fermi velocity", "method": {"name": "r²SCAN", "program": "The DFT code and BoltzTraP2 26.3.1", "known_error": "In our tests on 28 metals, its plasma frequencies missed the measured ones by 13% in the median and were mostly too high, most of all in the magnets Fe and FeSn, at 1.7 and 2.6 times the measured."}, "notes": ["BoltzTraP2 interpolated the bands from 338 irreducible k-points. The sums over the Fermi surface are at 300 K, without spin–orbit coupling. The plasma frequency is Drude's, unscreened. All electrons are taken to have one mean free path λ, which isn't calculated. Correlations that make electrons heavier are left out.", "These are the figures of the magnetic order that is given, and can change much with that order."], "values": {"plasma_frequency_eV": 3.03, "rms_fermi_velocity_1e5_m_per_s": 5.12, "resistivity_times_mean_free_path_1e-16_ohm_m2": 29.6, "lowest_plasma_frequency_eV": 2.27, "highest_plasma_frequency_eV": 3.35, "resistivity_times_mean_free_path_along_best_axis_1e-16_ohm_m2": 23.1, "resistivity_times_mean_free_path_along_worst_axis_1e-16_ohm_m2": 68.5}, "structure": {"cell": {"a": 3.968, "c": 14.625}, "sites": [["Sr", "2g", 0, 0, 0.3671], ["Sr", "2h", 0.5, 0.5, 0.1278], ["Zn", "1a", 0, 0, 0], ["Al", "1d", 0.5, 0.5, 0.5]], "relaxed_in": "r²SCAN", "starting_structure": "a calculated one from the Alexandria database"}, "ground_state": {"method": "r²SCAN", "program": "dft", "energy_above_hull_meV_per_atom": null, "magnetic_order": "antiferromagnetic"}, "notes_on_the_results": {"notes": ["The plasma frequency is 3.35 eV in the ab plane and 2.27 along c, with a root mean square of 3.03. On their own k-mesh, these sums have 0.51 states per eV and atom at the Fermi level.", "The resistivity times λ is 23.1 × 10⁻¹⁶ Ω m² in the ab plane and 68.5 along c, with a harmonic mean of 29.6.", "The remaining notes are on the crystal's structure and ground state.", "The spin density's absolute value adds up to 1.16 μB per formula unit, and the moments within atomic spheres, without their signs, to 0.16. Before it's relaxed, this state lies 3.5 meV per atom below the one without spin, and 3.1 on a finer k-mesh. DFT often gives a metal weak moments that the real one lacks, so this one's may not be real.", "The lowest ferrimagnetic state lies 2.6 meV per atom above this one, with the full k-points and before either is relaxed.", "The energy above the hull has no value, since the competing phases weren't searched for spins that no one atom holds, which could lower them too."]}, "run_times": {"this_property": ["r²SCAN single point with band energies, 3 runs (12 atoms, 196 k-points, spin-polarised): from 1.9 min (bands at 30 k-points) to 2.7 min (bands at 155 k-points) on 4 vCPUs (Intel Xeon), summing to 6.8 min.", "r²SCAN single point with band energies, 4 runs (12 atoms, 196 k-points, spin-polarised): from 73 s (bands at 338 k-points) to 5.4 min (bands at 320 k-points) on 16 vCPUs (Intel Xeon), summing to 11 min.", "BoltzTraP2, band interpolation and Boltzmann transport, 4 runs (12 atoms): from 6 s (18 bands, 30 irreducible k-points) to 13 s (18 bands, 338 irreducible k-points) on 4 vCPUs, summing to 39 s.", "Together these used 3.4 vCPU-hours."]}}